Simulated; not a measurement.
{"material": "amorphous W₆₃Ti₁₉Al₁₈", "nominal_atomic_percent": {"Al": 18.0, "Ti": 19.0, "W": 63.0}, "how_its_cells_were_made": "The learned potential PET-MAD-S 1.6 cooled 6 melts of about 100 atoms (starting temperature 3000 to 3300 K) at 33 to 310 K/ps, with its pressure corrected to DFT's, to 45% of their starting temperature, and then to 300 K in a few ps. VASP, in r²SCAN at one k-point, without spin, then relaxed each glass's atoms and volume at 0 K. So fast a quench leaves more disorder than a real glass has, and the composition may really crystallise or unmix.", "cell": "Number 2 of 6. One cell's values scatter about the glass's.", "atoms_in_the_cell": {"Al": 18, "Ti": 19, "W": 63}, "structure": {"method": "A learned potential's quench, relaxed in r²SCAN by VASP.", "cubic_cell_side_angstrom": 11.757, "positions_angstrom": {"Al": [[10.93, 10.38, 1.83], [6.24, 3.24, 6.04], [4.87, 5.18, 7.03], [6.67, 9.41, 9.55], [2.56, 2.22, 6.36], [1.52, 8.18, 11.07], [6.29, 5.03, 11.23], [4.29, 11.4, 11.7], [0.41, 0.87, 6.02], [1.18, 2.96, 1.07], [8.65, 10.0, 5.61], [10.18, 5.26, 5.35], [6.4, 1.05, 1.27], [9.44, 0.01, 9.91], [4.16, 9.06, 10.1], [11.21, 1.18, 2.25], [0.56, 6.32, 3.67], [9.14, 4.74, 10.53]], "Ti": [[1.26, 8.8, 2.23], [10.65, 7.23, 9.93], [2.3, 10.8, 7.0], [0.14, 0.75, 11.26], [2.43, 4.39, 8.01], [10.13, 11.64, 4.25], [0.53, 8.74, 8.36], [10.59, 8.65, 3.99], [4.55, 11.72, 9.04], [4.88, 7.6, 5.74], [7.48, 11.05, 3.2], [2.96, 7.35, 7.96], [7.74, 2.56, 11.18], [1.85, 6.18, 1.01], [2.06, 10.74, 10.11], [3.98, 3.28, 4.6], [9.03, 0.16, 0.8], [6.89, 0.13, 10.51], [5.73, 3.66, 1.97]], "W": [[5.44, 5.49, 4.16], [9.86, 7.64, 6.76], [0.92, 4.02, 5.3], [9.42, 9.59, 8.44], [5.67, 8.4, 2.9], [7.16, 8.47, 7.09], [4.71, 9.56, 7.47], [1.14, 5.76, 9.74], [11.3, 9.91, 10.85], [11.22, 5.28, 0.45], [7.04, 1.74, 8.33], [3.13, 7.18, 3.39], [8.58, 2.02, 2.7], [6.16, 7.73, 11.62], [8.37, 8.76, 2.05], [2.11, 11.53, 1.66], [9.91, 5.22, 8.15], [5.55, 7.02, 8.81], [4.97, 0.86, 6.54], [2.77, 5.8, 5.5], [1.5, 2.06, 3.64], [2.7, 1.58, 11.03], [7.71, 7.59, 4.49], [10.32, 2.73, 0.31], [7.14, 4.33, 8.66], [4.56, 2.81, 8.42], [9.71, 6.28, 2.84], [6.49, 10.12, 0.72], [7.13, 11.09, 7.59], [9.64, 0.56, 7.11], [1.41, 8.19, 5.62], [8.75, 6.79, 0.24], [7.03, 6.17, 2.15], [0.88, 10.82, 4.07], [11.48, 3.07, 7.47], [9.71, 2.53, 9.29], [11.7, 11.61, 8.58], [3.41, 4.13, 11.72], [7.79, 1.03, 5.42], [11.31, 10.11, 6.31], [8.8, 9.35, 11.16], [8.1, 7.04, 9.33], [10.92, 7.87, 1.02], [5.78, 10.43, 5.2], [4.75, 11.04, 2.51], [3.71, 1.85, 1.88], [5.18, 2.31, 10.96], [3.69, 8.8, 1.06], [2.74, 4.47, 2.81], [0.55, 3.29, 10.19], [10.32, 2.47, 4.87], [3.3, 0.4, 4.52], [8.74, 3.31, 6.78], [2.08, 1.38, 8.63], [11.07, 3.96, 2.85], [8.59, 4.3, 1.35], [5.84, 1.47, 3.84], [4.56, 6.13, 1.4], [7.5, 5.87, 6.51], [8.03, 4.18, 4.14], [3.64, 6.54, 10.63], [0.42, 6.17, 7.07], [3.27, 9.61, 4.17]]}}, "density": {"method": "The volume that VASP's r²SCAN gave after the learned potential's quench.", "known_error": "Against 31 measured amorphous metals it was 3% high on average, and its root-mean-square error in a change was 9%.", "g_per_cm3": 13.3}, "resistivity": {"method": "Calculated by the Kubo–Greenwood formula, in r²SCAN without spin, by our plane-wave PAW DFT code, at 500 eV on a shifted 3×3×3 mesh. The formula's delta function is broadened to a half-width of 0.1 eV at 1/e of its height. The conductivity is averaged over the axes. The structure is VASP's relaxed one, with no thermal motion, so the temperature enters only by the Fermi function. Spin–orbit coupling, localisation beyond the cell, and a real sample's impurities, voids and surfaces are left out.", "known_error": "It narrowly missed our bar on 93 measured amorphous metals with under 40% of Mn, Fe and Co. It was about 10% low on average, and the root-mean-square error of the logarithm was 26% (32% among films), against 53% for one constant. By a split made afterwards, the 71 that are based on transition metals give 21% against 28%, with 83% of clearly different pairs in the right order, where our bar is 85%. All ten that measure over 300 µΩ cm came out at 0.4 to 0.7 of that. Only one of the 93 held nitrogen, and none was a boride or phosphide of an early transition metal.", "cautions": ["Some of these results are doubtful; see the notes after them."], "at_300_k_microohm_cm": 163.0, "at_other_broadenings_microohm_cm": {"0.05 eV": 159.0, "0.2 eV": 167.0, "0.4 eV": 158.0}, "notes_on_the_results": {"cautions": ["In this cell, Bragg reflections are stronger than in most of our glasses, and such partial order can lower the resistivity.", "In this cell, the program found no broadening at which the conductivity is level at 300 K.", "Among the checked alloys that were calculated at 100 to 200 µΩ cm, one constant did as well as this method (22%), so a small difference from another such alloy may not be real."]}}, "density_of_states": {"method": "Our sums over the same levels, in r²SCAN without spin, by our plane-wave PAW DFT code, each broadened by exp(−x²/s²) with s = 0.15 eV, and counting both spins.", "known_error": "It wasn't checked against measurements. A measured Sommerfeld coefficient is larger than the bare one, by the electrons' coupling to vibrations and spins.", "at_the_fermi_level_per_ev_and_atom": 0.69}, "run_times": ["r²SCAN ground state and Kubo–Greenwood sums in our DFT code (100 atoms): 272 s on 16 vCPUs (AMD EPYC)."]}